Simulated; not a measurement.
{"formula": "Hf3V3N", "space_group": "Fd-3m", "property": "Bader charges", "method": {"name": "r²SCAN, with Bader's analysis of the density", "program": "our DFT code", "known_error": "In our tests on over 100 crystals, our DFT code's and VASP's mean charges of an element differed by 0.01 e in the median, and by about 0.3 e at most, in perchlorates, where our DFT code's match a calculation with all the electrons."}, "notes": ["Sites are numbered by element in the order of the structure's list, and are given only where an element's atoms differ by 0.05 e or more.", "A range is over the atoms of one site, which the magnetic order or its distortion makes unlike.", "A Bader charge is not an oxidation state: in a salt it's usually smaller, and in an alloy it also counts how the atoms share the space.", "Our own script averages the atoms' charges, and gives any maximum of the density on a bond between two like atoms of a non-metal or metalloid to those atoms.", "Electrons between the atoms, as in an electride, count as an atom's unless the density has a maximum there.", "The values leave out spin–orbit coupling.", "The remaining notes are on the crystal's structure and ground state.", "r²SCAN can give a metal moments that are too large, or that the real one lacks, and can choose the wrong order."], "caution": "The crystal's structure or ground state is in some doubt; see the notes after the results.", "structure": {"origin_choice": 2, "cell": {"a": 12.041}, "sites": [["Hf", "48f", 0.4387, 0.125, 0.125], ["V", "16c", 0, 0, 0], ["V", "32e", 0.203, 0.203, 0.203], ["N", "16d", 0.5, 0.5, 0.5]], "relaxed_in": "r²SCAN", "starting_structure": "a calculated one from the Alexandria database"}, "values": {"mean_charges_e": {"Hf": 1.1, "V": -0.45, "N": -1.97}, "charges_of_unlike_sites_e": {"V1": -0.44, "V2": {"from": -0.49, "to": -0.44}}, "mean_basin_volumes_Å3": {"Hf": 16.0, "V": 16.5, "N": 11.8}}, "ground_state": {"method": "r²SCAN", "program": "our DFT code", "energy_above_hull_meV_per_atom": 4, "magnetic_order": "ferrimagnetic", "kind_of_order_is_decided_in_this_method": false}, "notes_on_the_results": {"notes": ["The remaining notes are on the crystal's structure and ground state.", "In its magnetic order, a distortion strains the crystal by up to 0.5%, which is averaged out in the structure that is given."]}, "run_times": {"this_property": ["Our DFT code, r²SCAN single point with Bader charges (28 atoms, 6×6×6 k-mesh, spin-polarised): 5.4 min on 16 vCPUs (Intel Xeon)."]}}